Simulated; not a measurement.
{"formula": "KLi3Pa4S12", "space_group": "Im-3", "property": "orbital make-up of the electronic states", "method": {"name": "r²SCAN, with Löwdin's projections of the states", "program": "our DFT code", "known_error": "In our tests on 61 crystals, our DFT code and VASP agreed within 0.05 eV on a centre and 1 point on a share nine times in ten, but another choice of orbitals often changes a share by 10 to 60% of itself, and typically moves a centre by 0.1 eV, or by 0.3 for an early metal's d and 0.7 for a metal's p."}, "notes": ["Our DFT code projects the states on free atoms' orbitals, made orthogonal by Löwdin's method, and our own script averages over energy, so counts and shares are approximate.", "A shell's centre is the mean energy of the middle 80% of its filled states, over all its element's atoms, and its marks are the means around their 10% and 90% points. Its count includes its share of the bonds, so a formally empty shell has one too.", "Energies are from the valence-band top, and states are counted down to −12 eV, or −17 for K 3p, Pa 6d and S 3p. A shell may have gaps between its marks, so its centre is a mean and needn't be a level. Weight in a distant band can pull a mark far out, and the centre too.", "In reality the 5f states of Pa are much changed by spin–orbit coupling and by correlation, which are left out, so their figures are only a rough guide.", "The shares of the highest filled and the lowest empty state are means over any states that are degenerate with them. Those within 0.3 eV can differ, since a flatter band nearby can outweigh that state.", "The rest of the states lies in shells that aren't named, such as most elements' outer s, or in no orbital, as between the atoms. Most metals' empty p shells aren't projected on, so their neighbours' counts and shares take in part of that weight.", "The d shell of Pa is wide enough to take in part of the neighbours' states, so its weight in the filled states can be too high.", "The remaining notes are on the crystal's structure and ground state.", "Few compounds of Pa have been made, so a missing competing phase is likelier than usual.", "The gap in r²SCAN is typically 20 to 30% too narrow, by our tests.", "With spin–orbit coupling a gap in r²SCAN is usually too narrow, so it needn't be nearer the real one than the gap without."], "structure": {"cell": {"a": 9.914}, "sites": [["K", "2a", 0, 0, 0], ["Li", "6b", 0, 0.5, 0.5], ["Pa", "8c", 0.25, 0.25, 0.25], ["S", "24g", 0, 0.1787, 0.3067]], "relaxed_in": "r²SCAN", "starting_structure": "a calculated one from the Alexandria database"}, "values": {"filled_shells": {"K 3p": {"electrons_per_atom": 6.0, "centre_eV": -12.41, "lower_mark_eV": -12.4, "upper_mark_eV": -12.2}, "Pa 6d": {"electrons_per_atom": 2.7, "centre_eV": null, "lower_mark_eV": null, "upper_mark_eV": -0.9}, "Pa 5f": {"electrons_per_atom": 1.7, "centre_eV": -1.03, "lower_mark_eV": -3.1, "upper_mark_eV": -0.3}, "S 3p": {"electrons_per_atom": 4.5, "centre_eV": -1.46, "lower_mark_eV": -2.9, "upper_mark_eV": -0.3}}, "shares_within_0.3_eV_of_the_valence_band_top_percent": {"S 3p": 86, "Pa 5f": 9, "Pa 6d": 3, "the rest": 2}, "shares_within_0.3_eV_of_the_conduction_band_bottom_percent": {"Pa 5f": 94, "Pa 6d": 2, "S 3p": 1, "the rest": 2}, "shares_of_the_highest_filled_state_percent": {"S 3p": 87, "Pa 5f": 9, "Pa 6d": 2, "the rest": 2}, "shares_of_the_lowest_empty_state_percent": {"Pa 5f": 97, "the rest": 3}}, "ground_state": {"method": "r²SCAN", "program": "our DFT code", "energy_above_hull_meV_per_atom": 54, "magnetic_order": "none"}, "notes_on_the_results": {"notes": ["Part of Pa 6d lies far down, among the s bands, which pull its lower mark down to −11.4 eV, and can pull its centre too, which comes out at −3.83 eV, so neither is given as a value.", "The highest energy at which K 3p holds most of the states is −12.38 eV, and the next band begins 0.30 eV above that."]}, "run_times": {"this_property": ["Our DFT code, r²SCAN single point with density of states (20 atoms, 4×4×4 k-mesh, 8×8×8 k-mesh for the density of states): 29 s on 16 vCPUs (Intel Xeon)."]}}